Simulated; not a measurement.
{"formula": "CaTiVIr2", "space_group": "I-4m2", "property": "orbital make-up of the electronic states", "method": {"name": "r²SCAN, with Löwdin's projections of the states", "program": "our DFT code", "known_error": "In our tests on 61 crystals, our DFT code and VASP agreed within 0.05 eV on a centre and 1 point on a share nine times in ten, but another choice of orbitals often changes a share by 10 to 60% of itself, and typically moves a centre by 0.1 eV, or by 0.3 for an early metal's d and 0.7 for a metal's p."}, "notes": ["Our DFT code projects the states on free atoms' orbitals, made orthogonal by Löwdin's method, and our own script averages over energy, so counts and shares are approximate.", "A shell's centre is the mean energy of the middle 80% of its filled states, over all its element's atoms, and its marks are the means around their 10% and 90% points. Its count includes its share of the bonds, so a formally empty shell has one too.", "Energies are from the Fermi level, and states are counted down to −12 eV, or −17 for Ti 3d and V 3d. A shell may have gaps between its marks, so its centre is a mean and needn't be a level. Weight in a distant band can pull a mark far out, and the centre too.", "Densities of states are of both spins, and are converged to about 5%, except beside narrow peaks and in dips. Those at the Fermi level are averaged over about 0.1 eV, so beside a steep edge they take in its tail.", "The rest of the states lies in shells that aren't named, such as most elements' outer s, or in no orbital, as between the atoms. Most metals' empty p shells aren't projected on, so their neighbours' counts and shares take in part of that weight.", "The empty d shell of Ca is projected on for the shares, and not for the counts.", "The d shell of Ca is wide enough to take in part of the neighbours' states, so its weight at the Fermi level can be too high.", "These states are calculated without spin–orbit coupling, which would split Ir 5d."], "structure": {"cell": {"a": 4.23, "c": 10.442}, "sites": [["Ca", "2a", 0, 0, 0], ["Ti", "2c", 0, 0.5, 0.25], ["V", "2d", 0, 0.5, 0.75], ["Ir", "4e", 0, 0, 0.3761]], "relaxed_in": "r²SCAN", "starting_structure": "a calculated one from the Alexandria database"}, "values": {"filled_shells": {"Ti 3d": {"electrons_per_atom": 2.9, "centre_eV": -2.42, "lower_mark_eV": -4.2, "upper_mark_eV": -0.3}, "V 3d": {"electrons_per_atom": 3.9, "centre_eV": -2.06, "lower_mark_eV": -4.1, "upper_mark_eV": -0.2}, "Ir 5d": {"electrons_per_atom": 8.1, "centre_eV": -3.37, "lower_mark_eV": -4.4, "upper_mark_eV": -2.0}}, "states_at_the_fermi_level_per_eV_per_atom": 0.71, "mean_states_per_eV_per_atom_in_ranges_from_the_fermi_level": {"−1.5 to 0 eV": 0.66, "−0.3 to 0 eV": 0.83, "0 to 0.3 eV": 0.49, "0 to 1.5 eV": 0.97}, "shares_at_the_fermi_level_percent": {"V 3d": 40, "Ti 3d": 22, "Ir 5d": 12, "Ca 3d": 9, "the rest": 17}, "states_at_the_fermi_level_per_eV_per_atom_of_its_element": {"Ca 3d": 0.34, "Ti 3d": 0.79, "V 3d": 1.41, "Ir 5d": 0.22}}, "ground_state": {"method": "r²SCAN", "program": "our DFT code", "energy_above_hull_meV_per_atom": 39, "magnetic_order": "none"}, "notes_on_the_results": {"notes": ["Within 1.5 eV of the Fermi level the density of states, per eV and atom and averaged over about 0.1 eV, is highest (1.73) at +1.15 eV. Within 1.5 eV of the Fermi level it is lowest (0.42) at +0.20 eV."]}, "run_times": {"this_property": ["Our DFT code, r²SCAN single point with density of states, 2 runs (5 atoms, 9×9×9 k-mesh, 17×17×17 k-mesh for the density of states): 59 to 61 s each on 4 vCPUs (AMD EPYC).", "Of these, the runs added for the analysis of the shells (methods run: r²SCAN) used 3.9 vCPU-minutes.", "Of these, the runs added for the analysis of the Fermi level (methods run: r²SCAN) used 4.1 vCPU-minutes.", "A calculation may also rest on runs that weren't added for it."]}}